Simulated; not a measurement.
{"formula": "Mg3Si2O5(OH)4", "space_group": "P31m", "property": "one free layer's structure and bands, and the energy to peel it off the crystal", "method": {"name": "r²SCAN+rVV10", "program": "dft", "known_error": "In our tests its exfoliation energies lay within the wide scatter of measurements for three crystals and 35% under the one measurement for a fourth, the gaps of 11 monolayers were on average a fifth narrower than tunnelling spectra give on a substrate (which itself narrows them), and the ionisation energies of three dichalcogenides were within 0.15 eV of the usual values on a substrate, so that with the narrow gaps their affinities came out 0.4 to 0.6 eV too large, while wide-gap BN's ionisation energy was 1.5 eV too small."}, "notes": ["The layers touch through hydrogen atoms and may be held by hydrogen bonds, which hold none of the crystals in our tests.", "A layer's two faces differ, and the crystal's layers all point one way, so the free layer's energy includes that of the field across it, which the crystal lacks.", "The layer is polar, so its ionisation energies and affinities are for its lower face and then its upper one, by the heights in its structure.", "The layer's values leave out spin–orbit coupling.", "The shortest contact between the crystal's layers is H–O.", "The layer was relaxed with about 14 Å of vacuum between its images, keeping its symmetry, and wasn't tested for distortions or unstable vibrations. Its cell is converged to about 0.3% by its stress, with any steps made between relaxations in fixed cells.", "The space group and the ground state are the bulk crystal's, as are the sizes of the errors in the later notes, though their warnings about the method hold for the layer too.", "The remaining notes are on the crystal's structure and ground state.", "The gap in r²SCAN+rVV10 is typically 20 to 30% too narrow, by our tests."], "caution": "Some of these results are doubtful; see the notes after them.", "structure": {"free_layer": {"layer_group_in_its_standard_setting": "p31m", "cell": {"a": 5.318, "b": 5.318, "gamma": 120.0}, "columns": ["element", "x", "y", "height_Å"], "atoms": [["Mg", 0.0, 0.6666, -0.631], ["Mg", 0.3334, 0.3334, -0.631], ["Mg", 0.6666, 0.0, -0.631], ["H", 0.0, 0.3346, -2.626], ["H", 0.3346, 0.0, -2.626], ["H", 0.6654, 0.6654, -2.626], ["H", 0.0, 0.0, 1.383], ["Si", 0.3333, 0.6667, 2.083], ["Si", 0.6667, 0.3333, 2.083], ["O", 0.0, 0.3334, -1.671], ["O", 0.3334, 0.0, -1.671], ["O", 0.6666, 0.6666, -1.671], ["O", 0.0, 0.0, 0.422], ["O", 0.3333, 0.6667, 0.461], ["O", 0.6667, 0.3333, 0.461], ["O", 0.0, 0.5063, 2.626], ["O", 0.4937, 0.4937, 2.626], ["O", 0.5063, 0.0, 2.626]], "relaxed_in": "r²SCAN+rVV10"}, "bulk_crystal": {"cell": {"a": 5.302, "c": 7.216}, "sites": [["Mg", "3c", 0.3316, 0, 0], ["H", "1a", 0, 0, 0.2891], ["H", "3c", 0.6527, 0, 0.7329], ["Si", "2b", "1/3", "2/3", 0.3837], ["O", "1a", 0, 0, 0.1562], ["O", "2b", "1/3", "2/3", 0.1629], ["O", "3c", 0.5076, 0, 0.4675], ["O", "3c", 0.6656, 0, 0.8657]], "relaxed_in": "r²SCAN+rVV10", "starting_structure": "a measured one from the Crystallography Open Database"}}, "values": {"exfoliation_energy_meV_per_Å2": 36.6, "exfoliation_energy_meV_per_atom": 49, "exfoliation_energy_without_relaxing_the_layer_meV_per_Å2": 49.2, "layer_band_gap_eV": 4.11, "layer_gap_is_direct": true, "layer_valence_top_at": "Γ", "layer_conduction_bottom_at": "Γ", "layer_ionisation_energy_eV": [4.66, 8.43], "layer_electron_affinity_eV": [0.55, 4.32], "layer_step_in_vacuum_level_eV": 3.76, "layer_magnetic_order": "none", "layer_thickness_between_outermost_nuclei_Å": 5.25, "layer_strain_when_freed_percent": 0.3, "layer_spacing_in_the_crystal_Å": 7.22, "shortest_contact_between_layers_Å": 2.06}, "ground_state": {"method": "r²SCAN+rVV10", "program": "dft", "energy_above_hull_meV_per_atom": 0, "magnetic_order": "none"}, "notes_on_the_results": {"notes": ["Where the edges lie is less sure than the gap, since other valleys may come close.", "The layer's gap in HSE06 isn't given, since that is set up only for a layer with a gap of its own whose two faces' vacuum levels differ by under 0.5 eV.", "The free layer's field may be why its gap is narrower than the crystal's. Its two edges would then lie towards opposite faces, and light might be only weakly absorbed between them. Neither was calculated."]}, "run_times": {"this_property": ["r²SCAN+rVV10 single point (18 atoms, 100 k-points): 3 s on one H100 GPU.", "r²SCAN+rVV10 single point, 8 runs (18 atoms): from 6 s (25 k-points, cell with vacuum) to 30 s (100 k-points) on 4 vCPUs, summing to 1.9 min.", "r²SCAN+rVV10 single point (18 atoms, 100 k-points): 5 s on 16 vCPUs (AMD EPYC).", "r²SCAN+rVV10 relaxation in a fixed cell, 4 runs (18 atoms): from 14 s (25 k-points, cell with vacuum, 8 steps) to 25 s (100 k-points, 6 steps) on 4 vCPUs, summing to 72 s.", "r²SCAN+rVV10 relaxation in a fixed cell, 2 runs (18 atoms, 100 k-points, 6 steps): 14 to 17 s each on 16 vCPUs (Intel Xeon).", "r²SCAN+rVV10 single point with band energies (18 atoms, 25 k-points, bands at 38 k-points, cell with vacuum): 11 s on 16 vCPUs (AMD EPYC).", "r²SCAN+rVV10 single point with band energies (18 atoms, 25 k-points, bands at 6 k-points, cell with vacuum): 16 s on 4 vCPUs (AMD EPYC).", "Together these used 26 vCPU-minutes and 3 s of an H100."]}}